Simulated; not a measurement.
{"formula": "Y2Ni2Ag", "space_group": "Cmmm", "property": "orbital make-up of the electronic states", "method": {"name": "r²SCAN, with Löwdin's projections of the states", "program": "our DFT code", "known_error": "In our tests on 61 crystals, our DFT code and VASP agreed within 0.05 eV on a centre and 1 point on a share nine times in ten, but another choice of orbitals often changes a share by 10 to 60% of itself, and typically moves a centre by 0.1 eV, or by 0.3 for an early metal's d and 0.7 for a metal's p."}, "notes": ["Our DFT code projects the states on free atoms' orbitals, made orthogonal by Löwdin's method, and our own script averages over energy, so counts and shares are approximate.", "A shell's centre is the mean energy of the middle 80% of its filled states, over all its element's atoms, and its marks are the means around their 10% and 90% points. Its count includes its share of the bonds, so a formally empty shell has one too.", "Energies are from the Fermi level, and states are counted down to −12 eV, or −17 for Y 4d. A shell may have gaps between its marks, so its centre is a mean and needn't be a level. Weight in a distant band can pull a mark far out, and the centre too.", "Densities of states are of both spins, and are converged to about 5%, except beside narrow peaks and in dips. Those at the Fermi level are averaged over about 0.1 eV, so beside a steep edge they take in its tail.", "The rest of the states lies in shells that aren't named, such as most elements' outer s, or in no orbital, as between the atoms. Most metals' empty p shells aren't projected on, so their neighbours' counts and shares take in part of that weight.", "The d shell of Y is wide enough to take in part of the neighbours' states, so its weight in the filled states and at the Fermi level can be too high."], "structure": {"cell": {"a": 3.86, "b": 13.78, "c": 3.663}, "sites": [["Y", "4i", 0, 0.1338, 0], ["Ni", "4j", 0, 0.2998, 0.5], ["Ag", "2c", 0.5, 0, 0.5]], "relaxed_in": "r²SCAN", "starting_structure": "a calculated one, made by putting other elements into a structure from the Materials Project or the Crystallography Open Database and relaxing it with the learned potential PET-OMat"}, "values": {"filled_shells": {"Y 4d": {"electrons_per_atom": 2.2, "centre_eV": -2.21, "lower_mark_eV": -4.5, "upper_mark_eV": -0.3}, "Ni 3d": {"electrons_per_atom": 8.9, "centre_eV": -1.88, "lower_mark_eV": -2.9, "upper_mark_eV": -0.8}, "Ag 4d": {"electrons_per_atom": 9.8, "centre_eV": -5.08, "lower_mark_eV": -5.3, "upper_mark_eV": -4.4}}, "states_at_the_fermi_level_per_eV_per_atom": 0.77, "mean_states_per_eV_per_atom_in_ranges_from_the_fermi_level": {"−1.5 to 0 eV": 1.23, "−0.3 to 0 eV": 0.85, "0 to 0.3 eV": 0.66, "0 to 1.5 eV": 0.77}, "shares_at_the_fermi_level_percent": {"Y 4d": 46, "Ni 3d": 29, "Ag 4d": 2, "the rest": 24}, "states_at_the_fermi_level_per_eV_per_atom_of_its_element": {"Y 4d": 0.87, "Ni 3d": 0.55, "Ag 4d": 0.06}}, "ground_state": {"method": "r²SCAN", "program": "our DFT code", "energy_above_hull_meV_per_atom": 0, "magnetic_order": "none"}, "notes_on_the_results": {"notes": ["Within 1.5 eV of the Fermi level the density of states, per eV and atom and averaged over about 0.1 eV, is highest (2.61) at −1.45 eV. It stays above half of that from −1.68 to −0.98 eV, which reaches beyond those 1.5 eV. Within 1.5 eV of the Fermi level it is lowest (0.51) at −0.50 eV."]}, "run_times": {"this_property": ["Our DFT code, r²SCAN single point with density of states (5 atoms, 10×10×10 k-mesh, 18×18×18 k-mesh for the density of states): 32 s on 16 vCPUs (AMD EPYC)."]}}